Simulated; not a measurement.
{"material": "Hf0.5Zr0.5O2 with Gd on 6.25% of the cation sites and compensating vacancies on 1.56% of the O sites, as a (001) film at -3% biaxial strain", "wanted": "its permittivity, stiffness and piezoelectric constants", "series": ["Hf0.5Zr0.5O2 with 2 X on cation sites and 1 anion vacancy, in a cell of 32 formula units, as a (001) film at -3% strain: the element X changes", "Hf0.5Zr0.5O2 with 2 Gd on cation sites and 1 anion vacancy, in a cell of 32 formula units, as a (001) film: the strain changes", "Fluorite oxides with 2 Gd on cation sites and 1 anion vacancy, in a cell of 32 formula units, as a (001) film at -3% strain: the host changes"], "method": "Plane-wave PAW DFT in our DFT code, at 0 K, in a neutral periodic cell of 32 formula units, Hf15Zr15Gd2O63, with a smooth cutoff centred at 570 eV (510 in HSE06). Structures were searched with the learned potential PET-MAD, and relaxed on the forces of r²SCAN+rVV10. The cations are in one fixed quasi-random arrangement. Vacancies and guest anions are on the lowest sites that a search of each stress-free phase found. The search for the tetragonal phase leans against forms in which Hf and Zr lose their eighth bond, so such a form can lie lower. The film is a bulk cell with no surfaces, whose plane is held at this strain from the same composition's stress-free polar phase (positive is tensile). It can stretch and shear out of that plane. The other phases are clamped to that plane, each in the lowest of the orientations that fit it best. One that wasn't found may last in an orientation that fits less well. The 4f shell of Gd is held in the core. Values in r²SCAN, PBEsol and LDA are each relaxed again in that functional, on its own lattice. Gaps are between the last filled and the first empty level on four k-points that include Γ, after a search for lower electronic states, and HSE06's are on the r²SCAN+rVV10 structures. Optical permittivities and Born charges are by perturbation theory, on k-points that our DFT code refines. The ions' harmonic response, the stiffness and the Berry phases are by finite differences on the k-point (¼, ¼, ¼).", "definitions": "Permittivities are relative and at fixed strain, stiffnesses are at fixed field, and piezoelectric constants are the proper ones. All are those of one domain, with no part from moving walls, hopping defects or a change of phase. Axes 1, 2 and 3 are x, y and z, which lie along or near each cell's a, b and c. In the polar phase a is the long axis, and c points along the polarisation as counted from the fluorite structure. The tetragonal phase has a cell like the fluorite's, and its fourfold axis is that of its largest shift, which is usually a. d33f is along the normal of the film, with the plane across it clamped. A mean is a third of the trace. Stiffnesses are the slopes of the stress in the strained state, and C13 is that of σ3. The effective polar frequency is that at which one vibration with all the Born charges' strength would give the ions' part of the permittivity. The shifts are means along axis 3, for a field or a strain along it, and linearity is tested only there. Coordinations are Hoppe's effective ones.", "known_errors": ["Mean errors of r²SCAN+rVV10 against measurements at room temperature, with marks that were set beforehand: monoclinic and polar fluorites' static permittivity, 17% on 4 values (mark 25%); bulk yttria-stabilised zirconia's static permittivity, 21% on 4 values (mark 20%) and 44% on 1 change with doping, which misses; doped tetragonal and cubic films' static permittivity, 41% on 6 values (mark 25%), which misses; yttria-stabilised zirconia's optical permittivity, 9% on 1 value (mark 10%).", "For HfO2 and its alloys alone, the sizes were off by these amounts: static permittivity −31 to +145% (8 values).", "For ZrO2 and its alloys alone, the sizes were off by these amounts: static permittivity −11 to +27% (6 values); optical permittivity +9% (1 value).", "Laboratories differ by up to about half on these permittivities. Stiffnesses, piezoelectric constants, strained films and uncompensated vacancies weren't checked against measurements.", "Against denser k-meshes, in one or two doped cells, the semilocal permittivities, stiffnesses and e33 moved by 0.2% at most, and the shears' e by under 2%, but the one k-point splits tetragonal HfO2's two equal principal values by up to 6%.", "In 16 polar cells VASP, along our DFT code's patterns of shifts, differed on average by 2.9% in the ions' part of ε33, 3.7% in e33 and 0.6% in C33.", "In 3 doped hafnias, the standard deviation between two or three quasi-random arrangements was 0 to 2% in the monoclinic phase's mean static permittivity, 1 to 5% in the polar one's, 18 to 39% in the tetragonal one's and 7 to 43% in e33.", "In 5 doped zirconias, the standard deviation between two or three quasi-random arrangements was 0 to 1% in the monoclinic phase's mean static permittivity, 1 to 10% in the polar one's, 2 to 7% in the tetragonal one's and 3 to 32% in e33."], "doubts": ["Some of these results are doubtful; see the notes after them."], "phases": {"polar orthorhombic (Pca2₁)": {"mean_static_permittivity": {"r²SCAN+rVV10": 21.7, "r²SCAN": 22.0, "PBEsol": 22.8, "LDA": 22.0}, "static_permittivity_normal_to_the_film": {"r²SCAN+rVV10": 25.3, "r²SCAN": 25.3, "PBEsol": 25.8, "LDA": 25.3}, "static_permittivity_11_22_33": {"r²SCAN+rVV10": [18.3, 21.5, 25.3], "r²SCAN": [18.7, 22.0, 25.3], "PBEsol": [19.3, 23.2, 25.8], "LDA": [18.5, 22.4, 25.3]}, "mean_optical_permittivity": {"r²SCAN+rVV10": 4.87, "r²SCAN": 4.84, "PBEsol": 5.29, "LDA": 5.3}, "e33_C_per_m2": {"r²SCAN+rVV10": -0.82, "r²SCAN": -0.53, "PBEsol": -0.66, "LDA": -0.98}, "e31_C_per_m2": {"r²SCAN+rVV10": -0.53, "r²SCAN": -0.53, "PBEsol": -0.36, "LDA": -0.19}, "e32_C_per_m2": {"r²SCAN+rVV10": -2.1, "r²SCAN": -1.9, "PBEsol": -1.86, "LDA": -1.96}, "e15_C_per_m2": {"r²SCAN+rVV10": 0.08, "r²SCAN": 0.06, "PBEsol": 0.09, "LDA": 0.14}, "e24_C_per_m2": {"r²SCAN+rVV10": 0.85, "r²SCAN": 0.85, "PBEsol": 0.91, "LDA": 0.95}, "d33f_pm_per_V": {"r²SCAN+rVV10": -2.13, "r²SCAN": -1.37, "PBEsol": -1.72, "LDA": -2.45}, "C11_C22_C33_GPa": {"r²SCAN+rVV10": [453, 373, 417], "r²SCAN": [445, 381, 421], "PBEsol": [435, 366, 407], "LDA": [460, 381, 425]}, "C23_C13_C12_GPa": {"r²SCAN+rVV10": [150, 149, 211], "r²SCAN": [152, 144, 206], "PBEsol": [150, 148, 208], "LDA": [157, 164, 225]}, "C44_C55_C66_GPa": {"r²SCAN+rVV10": [90, 95, 141], "r²SCAN": [89, 91, 138], "PBEsol": [84, 88, 133], "LDA": [87, 94, 139]}, "gap_eV": {"r²SCAN+rVV10": 3.79, "r²SCAN": 3.86, "PBEsol": 3.36, "LDA": 3.32, "HSE06": 4.89}, "lattice_constants_A": {"r²SCAN+rVV10": [5.111, 4.906, 5.203], "r²SCAN": [5.126, 4.918, 5.215], "PBEsol": [5.101, 4.901, 5.198], "LDA": [5.056, 4.865, 5.16]}, "what_explains_them_in_r²SCAN+rVV10": {"angles_deg": [89.6, 90.0, 90.0], "volume_per_cation_site_A3": 32.61, "density_g_per_cm3": 8.542, "by_element": {"Gd": {"coordination": 6.4, "bond_A": 2.273, "bader_charge_e": 2.19, "mean_born_charge_e": 4.09, "shift_against_O_pm_per_MV_per_cm": 1.3, "shift_against_O_pm_per_percent_of_strain": -1.7}, "Hf": {"coordination": 6.7, "bond_A": 2.108, "bader_charge_e": 2.72, "mean_born_charge_e": 5.23, "shift_against_O_pm_per_MV_per_cm": 0.84, "shift_against_O_pm_per_percent_of_strain": -0.78}, "Zr": {"coordination": 6.6, "bond_A": 2.118, "bader_charge_e": 2.68, "mean_born_charge_e": 5.31, "shift_against_O_pm_per_MV_per_cm": 0.81, "shift_against_O_pm_per_percent_of_strain": -0.71}, "O": {"coordination": 3.4, "bond_A": 2.116, "bader_charge_e": -1.35, "mean_born_charge_e": -2.64}}, "mean_stress_in_the_plane_GPa": -14.7, "anions'_mean_polar_shift_A": 0.295, "vacancies'_and_guest_anions'_sites": [{"what": "anion vacancy", "bonded_sites": ["Gd", "Hf", "Zr"], "nearest_dopant_A": 2.0}], "effective_polar_frequency_per_cm": 321, "ions'_part_of_the_permittivity_33": {"linear": 20.5, "between fields of ±1 MV/cm": 20.5}, "with_the_ions_clamped": {"e33_C_per_m2": 0.66, "C33_GPa": 454}, "ions'_part_of_e33_C_per_m2": {"linear": -1.48, "between strains of ±0.5%": -1.48}}}, "tetragonal (P4₂/nmc)": {"orientation": "It has its fourfold axis along the film's normal.", "mean_static_permittivity": {"r²SCAN+rVV10": 40.6, "r²SCAN": 39.8, "PBEsol": 42.5, "LDA": 33.6}, "static_permittivity_normal_to_the_film": {"r²SCAN+rVV10": 20.4, "r²SCAN": 20.3, "PBEsol": 22.0, "LDA": 22.5}, "static_permittivity's_principal_values": {"r²SCAN+rVV10": [20.4, 47.9, 53.5], "r²SCAN": [20.2, 42.3, 56.8], "PBEsol": [22.0, 49.6, 55.9], "LDA": [22.5, 38.1, 40.3]}, "mean_optical_permittivity": {"r²SCAN+rVV10": 4.89, "r²SCAN": 4.85, "PBEsol": 5.33, "LDA": 5.36}, "gap_eV": {"r²SCAN+rVV10": 4.55, "r²SCAN": 4.58, "PBEsol": 4.01, "LDA": 3.96, "HSE06": 5.71}, "lattice_constants_A": {"r²SCAN+rVV10": [5.111, 4.906, 5.228], "r²SCAN": [5.126, 4.918, 5.258], "PBEsol": [5.101, 4.901, 5.211], "LDA": [5.056, 4.865, 5.145]}, "share_of_Hf_and_Zr_with_eight_bonds_of_those_that_vacancies_allow": {"r²SCAN+rVV10": 0.99, "r²SCAN": 0.88, "PBEsol": 0.99, "LDA": 0.99}, "what_explains_them_in_r²SCAN+rVV10": {"angles_deg": [90.1, 90.2, 90.0], "volume_per_cation_site_A3": 32.77, "density_g_per_cm3": 8.5, "by_element": {"Gd": {"coordination": 7.8, "bond_A": 2.329, "bader_charge_e": 2.22, "mean_born_charge_e": 4.05, "shift_against_O_pm_per_MV_per_cm": 0.47}, "Hf": {"coordination": 6.4, "bond_A": 2.11, "bader_charge_e": 2.72, "mean_born_charge_e": 5.26, "shift_against_O_pm_per_MV_per_cm": 0.61}, "Zr": {"coordination": 6.9, "bond_A": 2.147, "bader_charge_e": 2.7, "mean_born_charge_e": 5.42, "shift_against_O_pm_per_MV_per_cm": 0.56}, "O": {"coordination": 3.4, "bond_A": 2.138, "bader_charge_e": -1.36, "mean_born_charge_e": -2.67}}, "mean_stress_in_the_plane_GPa": -9.7, "anions'_mean_tetragonal_shift_along_a_b_c_A": [0.06, 0.0, 0.23], "vacancies'_and_guest_anions'_sites": [{"what": "anion vacancy", "bonded_sites": ["Hf", "Hf", "Hf", "Zr"], "nearest_dopant_A": 4.2}], "effective_polar_frequency_per_cm": 220, "ions'_part_of_the_permittivity_33": {"linear": 15.7, "between fields of ±1 MV/cm": 15.7}}}, "monoclinic (P2₁/c)": {"orientation": "It has its long axis (when stress-free) along the film's normal and its twofold axis in the film's plane.", "mean_static_permittivity": {"r²SCAN+rVV10": 17.4, "r²SCAN": 17.7, "PBEsol": 18.1, "LDA": 17.3}, "static_permittivity_normal_to_the_film": {"r²SCAN+rVV10": 15.2, "r²SCAN": 15.5, "PBEsol": 15.8, "LDA": 15.1}, "static_permittivity's_principal_values": {"r²SCAN+rVV10": [15.0, 18.0, 19.1], "r²SCAN": [15.2, 18.4, 19.6], "PBEsol": [15.6, 18.8, 20.1], "LDA": [15.0, 17.9, 19.1]}, "mean_optical_permittivity": {"r²SCAN+rVV10": 4.7, "r²SCAN": 4.66, "PBEsol": 5.1, "LDA": 5.12}, "gap_eV": {"r²SCAN+rVV10": 4.14, "r²SCAN": 4.2, "PBEsol": 3.68, "LDA": 3.63, "HSE06": 5.27}, "lattice_constants_A": {"r²SCAN+rVV10": [5.111, 4.906, 5.442], "r²SCAN": [5.126, 4.918, 5.476], "PBEsol": [5.101, 4.901, 5.448], "LDA": [5.056, 4.865, 5.39]}, "what_explains_them_in_r²SCAN+rVV10": {"angles_deg": [97.5, 90.1, 90.0], "volume_per_cation_site_A3": 33.82, "density_g_per_cm3": 8.237, "by_element": {"Gd": {"coordination": 6.7, "bond_A": 2.263, "bader_charge_e": 2.18, "mean_born_charge_e": 3.97, "shift_against_O_pm_per_MV_per_cm": 0.42}, "Hf": {"coordination": 6.5, "bond_A": 2.096, "bader_charge_e": 2.7, "mean_born_charge_e": 5.16, "shift_against_O_pm_per_MV_per_cm": 0.41}, "Zr": {"coordination": 6.5, "bond_A": 2.11, "bader_charge_e": 2.67, "mean_born_charge_e": 5.25, "shift_against_O_pm_per_MV_per_cm": 0.43}, "O": {"coordination": 3.3, "bond_A": 2.109, "bader_charge_e": -1.35, "mean_born_charge_e": -2.6}}, "mean_stress_in_the_plane_GPa": -14.4, "vacancies'_and_guest_anions'_sites": [{"what": "anion vacancy", "bonded_sites": ["Hf", "Hf", "Zr"], "nearest_dopant_A": 3.4}], "effective_polar_frequency_per_cm": 365, "ions'_part_of_the_permittivity_33": {"linear": 10.7, "between fields of ±1 MV/cm": 10.7}}}}, "changes": {"from": "Hf0.5Zr0.5O2 with Gd on 6.25% of the cation sites and compensating vacancies on 1.56% of the O sites, as a (001) film at 0% biaxial strain", "the polar phase's static permittivity normal to the film": {"r²SCAN+rVV10": 0.4, "r²SCAN": -0.3, "PBEsol": 0.0, "LDA": 0.9, "methods_agree_on_the_sign": "too close to tell"}, "the polar phase's e33, in C/m²": {"r²SCAN+rVV10": 0.69, "r²SCAN": 0.8, "PBEsol": 0.73, "LDA": 0.62, "methods_agree_on_the_sign": "yes"}, "the polar phase's d33 with its plane clamped, in pm/V": {"r²SCAN+rVV10": 1.99, "r²SCAN": 2.21, "PBEsol": 2.19, "LDA": 1.9, "methods_agree_on_the_sign": "yes"}, "the monoclinic phase's static permittivity normal to the film, with its long axis (when stress-free) along the film's normal and its twofold axis in the film's plane": {"r²SCAN+rVV10": -0.4, "r²SCAN": -0.5, "PBEsol": -0.5, "LDA": -0.3, "methods_agree_on_the_sign": "yes"}}, "r²SCAN+rVV10_structure_of_the_polar_phase": {"cell_A": [[10.221, 0.0, 0.0], [0.0, 9.812, 0.0], [0.001, 0.072, 10.405]], "fractional_positions": {"Gd": "0.9882 0.9957 0.9945; 0.7590 0.4978 0.7431", "Hf": "0.9836 0.9883 0.5012; 0.0199 0.7600 0.2499; 0.9849 0.4866 0.4971; 0.0147 0.2608 0.7496; 0.7342 0.7598 0.4951; 0.7344 0.2565 0.4998; 0.4982 0.7641 0.7406; 0.5147 0.7604 0.2481; 0.4862 0.4881 0.0041; 0.4863 0.4861 0.5038; 0.5183 0.2560 0.7531; 0.2666 0.9900 0.2480; 0.2345 0.7581 0.9999; 0.2318 0.7583 0.4966; 0.2331 0.2634 0.0048", "Zr": "0.0191 0.7556 0.7478; 0.9853 0.4888 0.9991; 0.0190 0.2609 0.2518; 0.7632 0.9838 0.7451; 0.7687 0.9921 0.2547; 0.7381 0.7668 0.0168; 0.7675 0.4897 0.2524; 0.7346 0.2605 0.0040; 0.4841 0.9916 0.9962; 0.4830 0.9924 0.4969; 0.5168 0.2596 0.2516; 0.2593 0.9925 0.7493; 0.2701 0.4863 0.7513; 0.2694 0.4909 0.2526; 0.2336 0.2585 0.5010", "O": "0.8593 0.8387 0.8689; 0.8781 0.8427 0.6220; 0.8739 0.8491 0.3769; 0.8772 0.8474 0.1340; 0.9418 0.5859 0.8161; 0.8179 0.5844 0.5416; 0.9413 0.5826 0.3069; 0.8078 0.5817 0.0495; 0.8754 0.3394 0.8778; 0.8801 0.3492 0.6227; 0.8704 0.3501 0.3765; 0.8809 0.3563 0.1282; 0.9331 0.0799 0.7900; 0.8098 0.0778 0.5582; 0.9379 0.0869 0.3213; 0.8084 0.0917 0.0797; 0.6174 0.8605 0.8706; 0.6249 0.8898 0.6228; 0.6181 0.8933 0.3753; 0.6279 0.9029 0.1273; 0.5833 0.6455 0.5944; 0.6878 0.6666 0.3118; 0.5674 0.6607 0.0708; 0.6167 0.3901 0.8797; 0.6256 0.3823 0.6204; 0.6221 0.3986 0.3770; 0.6300 0.3976 0.1284; 0.6790 0.1465 0.8293; 0.5666 0.1540 0.5745; 0.6834 0.1618 0.3231; 0.5595 0.1637 0.0687; 0.3649 0.8526 0.8719; 0.3752 0.8529 0.6187; 0.3682 0.8509 0.3711; 0.3832 0.8520 0.1211; 0.4569 0.5862 0.8221; 0.3255 0.5922 0.5728; 0.4394 0.5896 0.3253; 0.3188 0.5881 0.0684; 0.3716 0.3504 0.8764; 0.3820 0.3494 0.6269; 0.3734 0.3528 0.3786; 0.3801 0.3520 0.1272; 0.4339 0.0818 0.8125; 0.3136 0.0869 0.5670; 0.4362 0.0857 0.3160; 0.3146 0.0853 0.0644; 0.1230 0.8856 0.8667; 0.1297 0.8952 0.6200; 0.1204 0.8985 0.3747; 0.1382 0.8896 0.1290; 0.1950 0.6571 0.8172; 0.0692 0.6571 0.5649; 0.1877 0.6621 0.3191; 0.0626 0.6647 0.0641; 0.1229 0.3957 0.8764; 0.1315 0.3967 0.6278; 0.1230 0.3982 0.3767; 0.1335 0.4056 0.1274; 0.1783 0.1575 0.8286; 0.0641 0.1621 0.5666; 0.1896 0.1625 0.3185; 0.0704 0.1744 0.0787"}}, "notes_on_the_results": {"doubts": ["The methods disagree widely on the polar phase's e33, in C/m²: from -0.98 to -0.53."]}, "run_times": ["one phase's search with PET-MAD, and its r²SCAN+rVV10 relaxations in our DFT code, 3 runs (95 atoms): 1,037 to 1,419 s each on 4 vCPUs (AMD EPYC).", "one phase's search with PET-MAD, and its r²SCAN+rVV10 relaxations in our DFT code, 3 runs (95 atoms): 1,572 to 1,652 s each on 8 vCPUs (AMD EPYC).", "one phase's r²SCAN+rVV10 relaxations in our DFT code as a clamped film, with starts and steps from PET-MAD, 3 runs (95 atoms): 265 to 711 s each on 8 vCPUs (AMD EPYC, Intel Xeon).", "r²SCAN+rVV10 relaxations and responses to fields and strains, for 3 phases, in our DFT code (95 atoms): 5,289 s on 16 vCPUs (Intel Xeon 6975P-C).", "the phases relaxed again in r²SCAN, in our DFT code, with steps from PET-MAD (95 atoms): 692 s on 8 vCPUs (Intel Xeon).", "r²SCAN relaxations and responses to fields and strains, for 3 phases, in our DFT code (95 atoms): 2,161 s on 16 vCPUs (AMD EPYC).", "the phases relaxed again in PBEsol, in our DFT code, with steps from PET-MAD (95 atoms): 252 s on 8 vCPUs (AMD EPYC).", "PBEsol relaxations and responses to fields and strains, for 3 phases, in our DFT code (95 atoms): 3,730 s on 16 vCPUs (AMD EPYC).", "the phases relaxed again in LDA, in our DFT code, with steps from PET-MAD (95 atoms): 188 s on 8 vCPUs (AMD EPYC).", "LDA relaxations and responses to fields and strains, for 3 phases, in our DFT code (95 atoms): 3,597 s on 16 vCPUs (Intel Xeon).", "HSE06 single points in our DFT code, with a search for lower electronic states (95 atoms): 1,568 s on 16 vCPUs (AMD EPYC)."]}